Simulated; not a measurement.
{"formula": "NiPtO4", "space_group": "Cmmm", "property": "lattice thermal conductivity", "of": {"temperature_K": 600}, "method": {"name": "the phonons' Boltzmann equation with three-phonon, four-phonon and isotope scattering but none by electrons or spins, and wave-like tunnelling between branches, on forces from r²SCAN+U", "program": "The DFT code, phono3py 4.13 and FourPhonon 1.3, with our own scripts for the force constants", "known_error": "In our test of r²SCAN near 300 K on 44 crystals that are bonded in three dimensions, it lay typically 13% above single crystals' measured values and 50% above polycrystals', and one in ten was off by a factor of 2. None of those was a metal or a magnet, or held hydrogen."}, "notes": ["Ni and Pt are ordered here on sites with like surroundings, over which a real sample may mix them at random. The conductivity is the ordered model's. Scattering by disorder is left out, so the disordered alloy's may be several times lower, above all where it mixes unlike masses.", "The conductivity is a mean over directions, for the perfect lattice as it is at 0 K, whether or not that survives to this temperature.", "The force constants were fitted to the forces in 76 randomly displaced supercells, without the long-range forces of Born charges, which need a gap.", "The forces are those of the antiferromagnetic state that was calculated, at 0 K. Heat that the spins carry is left out, and so is their scattering of phonons. That scattering would lower the lattice's part, above all where the spins are disordered.", "The strongest bonds set the cubic forces' share, which says little of a loosely held atom.", "The carriers' medians are weighted by the heat that each mode carries, and that of the free path needn't be the product of the other two. These medians follow whichever modes still carry the heat, so more scattering can raise them.", "The carriers' speed along a direction is only its part that way, and the figures that name no direction are of the mean.", "Branches are counted from the lowest at each wavevector.", "The phonons' mesh has 2,142 wavevectors, and a listed mode's share of the heat is that of all its equivalent wavevectors together. The modes nearest Γ also stand for the longer waves that the mesh misses, so their shares, and those of the lowest frequencies, depend on the mesh. The four-phonon rates are sampled at random, so the lifetime and share of a mode that is scattered mostly that way can be far off.", "Tunnelling between branches is in the conductivity, and is left out of the shares of the heat and of the medians.", "The grains' walls are taken to scatter every phonon. The values by axis within one grain include tunnelling.", "An element's sites are numbered in the order in which the structure lists them.", "The heat capacity and the diffusivity too are the vibrations' alone.", "The supercells' electrons are smeared by 0.2 eV, which weakens any anomaly that comes from the Fermi surface.", "Wavevectors q are in the reciprocal axes of the conventional cell.", "The values leave out spin–orbit coupling.", "The remaining notes are on the crystal's structure and ground state.", "The magnetic orders were compared without spin–orbit coupling, which is strong on Pt, and can change which is lowest.", "r²SCAN+U can choose the wrong magnetic order, or give one to a crystal that really has none."], "caution": "Some of these results are doubtful; see the notes after them.", "values": {"conductivity_W_per_m_K": 15, "conductivity_by_axis_W_per_m_K": {"a": 9.9, "b": 5.6, "c": 30}, "isotopically_pure_conductivity_W_per_m_K": 15, "conductivity_in_100_nm_grains_W_per_m_K": 11, "conductivity_by_axis_within_one_100_nm_grain_W_per_m_K": {"a": 7.3, "b": 3.9, "c": 23}, "frequency_below_which_heat_is_carried_in_100_nm_grains_cm-1": {"50%": 123, "90%": 258}, "percent_of_heat_by_the_lowest_three_branches_in_100_nm_grains": 79, "lattice_thermal_diffusivity_mm2_per_s": 4.2, "isochoric_heat_capacity_MJ_per_m3_K": 3.63, "heat_carriers": {"median_free_path_nm": 25, "median_speed_km_per_s": 3.3, "median_lifetime_ps": 7.5, "percent_of_heat_capacity_that_carries_half_the_heat": 3.2}, "heat_carriers_along_the_best_direction": {"median_speed_km_per_s": 3.1, "median_lifetime_ps": 7.2, "percent_of_heat_capacity_that_carries_half_the_heat": 2.7}, "heat_carriers_along_the_worst_direction": {"median_speed_km_per_s": 2.0, "median_lifetime_ps": 8.2, "percent_of_heat_capacity_that_carries_half_the_heat": 0.7}, "frequency_below_which_heat_is_carried_cm-1": {"50%": 110, "90%": 220}, "percent_of_heat_by_frequency_cm-1": {"0 to 50": 17, "50 to 100": 28, "100 to 150": 30, "150 to 200": 14, "200 to 250": 4, "250 to 300": 2, "300 to 350": 2, "over 350": 4}, "percent_of_heat_by_branch": {"1": 32, "2": 28, "3": 25, "4": 4, "5": 3, "6": 1, "7 to 18": 8}, "modes_that_carry_the_most_heat": [{"branch": 1, "at": "q = (0, 0, 1/17)", "equivalent_wavevectors": 2, "frequency_cm-1": 20, "speed_km_per_s": 3.2, "lifetime_ps": 220, "percent_of_heat": 1.7}, {"branch": 3, "at": "q = (0, 0, 1/17)", "equivalent_wavevectors": 2, "frequency_cm-1": 45, "speed_km_per_s": 7.0, "lifetime_ps": 39, "percent_of_heat": 1.5}, {"branch": 2, "at": "q = (0, 1/7, 0)", "equivalent_wavevectors": 2, "frequency_cm-1": 23, "speed_km_per_s": 3.1, "lifetime_ps": 150, "percent_of_heat": 1.3}, {"branch": 2, "at": "q = (0, 0, 1/17)", "equivalent_wavevectors": 2, "frequency_cm-1": 23, "speed_km_per_s": 3.6, "lifetime_ps": 120, "percent_of_heat": 1.2}, {"branch": 2, "at": "q = (1/9, 0, 0)", "equivalent_wavevectors": 2, "frequency_cm-1": 19, "speed_km_per_s": 3.3, "lifetime_ps": 130, "percent_of_heat": 1.0}, {"branch": 1, "at": "q = (1/9, 1/7, 0)", "equivalent_wavevectors": 4, "frequency_cm-1": 30, "speed_km_per_s": 3.1, "lifetime_ps": 65, "percent_of_heat": 0.9}, {"branch": 3, "at": "q = (1/9, 1/7, 1/17)", "equivalent_wavevectors": 8, "frequency_cm-1": 64, "speed_km_per_s": 5.8, "lifetime_ps": 9.6, "percent_of_heat": 0.8}, {"branch": 2, "at": "q = (1/9, 0, 1/17)", "equivalent_wavevectors": 4, "frequency_cm-1": 40, "speed_km_per_s": 4.5, "lifetime_ps": 31, "percent_of_heat": 0.8}], "heat_capacity_weighted_anharmonic_linewidth_percent_of_frequency": 1.8, "cubic_forces_at_classical_thermal_displacements_percent_of_harmonic": 19, "four_phonon_percent_of_heat_carrying_phonons_scattering": 16, "tunnelling_percent_of_conductivity": 1}, "structure": {"cell": {"a": 6.256, "b": 6.513, "c": 3.072}, "sites": [["Ni", "2a", 0, 0, 0], ["Pt", "2c", 0.5, 0, 0.5], ["O", "4h", 0.1961, 0, 0.5], ["O", "4i", 0, 0.3091, 0]], "relaxed_in": "r²SCAN+U (U = 2.4 eV on Ni)", "starting_structure": "a calculated one from the Open Quantum Materials Database"}, "ground_state": {"method": "r²SCAN+U", "program": "dft", "energy_above_hull_meV_per_atom": 40, "magnetic_order": "antiferromagnetic"}, "notes_on_the_results": {"notes": ["In r²SCAN+U the crystal has no gap, or one of under 0.1 eV. Heat that electrons carry, which is most of a good metal's, is left out, and so is their scattering of phonons. In our test, InAs, InSb and black phosphorus, whose calculated gaps are under 0.1 eV, came within 13% of their measured conductivities. Cu, TiC and θ-TaN came within 15% of the lattice's part in published calculations that have that scattering, but W was 4 times as high. Al was about 2 to 3.5 times as high as published even without it. TiN, HfN, TaC and NbC, which were checked for their high values, were 4 to 9 times as high as published lattice parts.", "The conductivity would be 30% higher without four-phonon scattering, and 3% lower in the relaxation-time approximation.", "Our own correction for the longest sound waves, which phono3py's mesh samples poorly, gives 6% of the conductivity.", "By the fitted force constants, the lowest optical mode at Γ is 86 cm⁻¹, with 100% of its kinetic energy on O (60% on O1 and 40% on O2); and the lowest mode of the waves that double the cell, at the zone-boundary point q = (1, 0, 0), is 74 cm⁻¹, moving the atoms mostly along a, with 67% of its kinetic energy on Pt, 17% on Ni and 16% on O. A mode can be low because its atoms are heavy, so these shares needn't show which atom is held most loosely.", "A separate calculation of its harmonic spectrum, by frozen waves, found no imaginary mode at its own wavevectors.", "The remaining notes are on the crystal's structure and ground state.", "The crystal comes out as a metal with its U, which suits insulators: a U favours moments, and an order of charges or orbitals that would open a gap can be missed."]}, "run_times": {"this_property": ["Drawing of randomly displaced supercells: 2 s on 4 vCPUs (Intel Xeon).", "r²SCAN+U single point, 80 runs (spin-polarised): from 34 s (36 atoms, 48 k-points) to 2.5 min (60 atoms, 4×4×4 k-mesh) on 16 vCPUs (AMD EPYC), summing to 85 min.", "phono3py and FourPhonon, phonon Boltzmann transport with three-phonon scattering and randomly sampled four-phonon processes, after a fit of force constants to given forces (6 atoms, 2,142 three-phonon q-points): 4.3 min on 16 vCPUs (AMD EPYC).", "Together these used 24 vCPU-hours."]}}